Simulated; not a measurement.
{"formula": "La2VZnN", "space_group": "P4/mmm", "property": "orbital make-up of the electronic states", "method": {"name": "r²SCAN, with Löwdin's projections of the states", "program": "our DFT code", "known_error": "In our tests on 61 crystals, our DFT code and VASP agreed within 0.05 eV on a centre and 1 point on a share nine times in ten, but another choice of orbitals often changes a share by 10 to 60% of itself, and typically moves a centre by 0.1 eV, or by 0.3 for an early metal's d and 0.7 for a metal's p."}, "notes": ["Our DFT code projects the states on free atoms' orbitals, made orthogonal by Löwdin's method, and our own script averages over energy, so counts and shares are approximate.", "A shell's centre is the mean energy of the middle 80% of its filled states, over all its element's atoms, and its marks are the means around their 10% and 90% points. Its count includes its share of the bonds, so a formally empty shell has one too.", "What a shell has below the lowest energy that is counted, as in the 2s bands of N, O and F, is left out, so its count can be short.", "In our tests against measurement (in arXiv:1505.05245 and arXiv:2007.11150), r²SCAN put the d states of Zn and Cd 1.6 to 3.2 eV too high.", "Energies are from the Fermi level, and states are counted down to −12 eV, or −17 for Zn 3d. A shell may have gaps between its marks, so its centre is a mean and needn't be a level. Weight in a distant band can pull a mark far out, and the centre too.", "Densities of states are of both spins, and are converged to about 5%, except beside narrow peaks and in dips. Those at the Fermi level are averaged over about 0.1 eV, so beside a steep edge they take in its tail.", "The rest of the states lies in shells that aren't named, such as most elements' outer s, or in no orbital, as between the atoms. Most metals' empty p shells aren't projected on, so their neighbours' counts and shares take in part of that weight.", "The d shell of La is wide enough to take in part of the neighbours' states, so its weight in the filled states and at the Fermi level can be too high.", "The f shell of La is empty in the free atom, so its count is mixed in from other states, and its weight in the filled states and at the Fermi level depends much on the projection.", "The remaining notes are on the crystal's structure and ground state.", "r²SCAN can give a metal moments that are too large, or that the real one lacks, and can choose the wrong order."], "structure": {"cell": {"a": 5.305, "c": 3.859}, "sites": [["La", "2e", 0, 0.5, 0.5], ["V", "1a", 0, 0, 0], ["Zn", "1c", 0.5, 0.5, 0], ["N", "1b", 0, 0, 0.5]], "relaxed_in": "r²SCAN", "starting_structure": "a calculated one from the Alexandria database"}, "values": {"filled_shells": {"La 5d": {"electrons_per_atom": 2.3, "centre_eV": -1.74, "lower_mark_eV": -4.4, "upper_mark_eV": -0.3}, "La 4f": {"electrons_per_atom": 0.2, "centre_eV": -1.65, "lower_mark_eV": -4.2, "upper_mark_eV": -0.2}, "V 3d": {"electrons_per_atom": 3.6, "centre_eV": -1.65, "lower_mark_eV": -4.4, "upper_mark_eV": -0.5}, "Zn 3d": {"electrons_per_atom": 9.9, "centre_eV": -7.08, "lower_mark_eV": -7.1, "upper_mark_eV": -7.0}, "N 2p": {"electrons_per_atom": 4.0, "centre_eV": -3.88, "lower_mark_eV": -5.2, "upper_mark_eV": -2.8}}, "states_at_the_fermi_level_per_eV_per_atom": 0.51, "mean_states_per_eV_per_atom_in_ranges_from_the_fermi_level": {"−1.5 to 0 eV": 0.81, "−0.3 to 0 eV": 0.66, "0 to 0.3 eV": 0.46, "0 to 1.5 eV": 0.75}, "shares_at_the_fermi_level_percent": {"La 5d": 57, "V 3d": 15, "La 4f": 6, "N 2p": 1, "Zn 3d": 1, "the rest": 20}, "states_at_the_fermi_level_per_eV_per_atom_of_its_element": {"La 5d": 0.72, "La 4f": 0.079, "V 3d": 0.39, "Zn 3d": 0.015, "N 2p": 0.029}}, "ground_state": {"method": "r²SCAN", "program": "our DFT code", "energy_above_hull_meV_per_atom": 30, "magnetic_order": "antiferromagnetic"}, "notes_on_the_results": {"notes": ["Within 1.5 eV of the Fermi level the density of states, per eV and atom and averaged over about 0.1 eV, is highest (1.43) at the upper end of that range. Within 1.5 eV of the Fermi level it is lowest (0.38) at +0.60 eV."]}, "run_times": {"this_property": ["Our DFT code, r²SCAN single point with density of states (10 atoms, 225 k-points, 1,377-point k-mesh for the density of states, spin-polarised): 34 s on 16 vCPUs (AMD EPYC)."]}}